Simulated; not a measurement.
{"formula": "ThB4O8", "space_group": "C2/c", "property": "effective masses", "method": {"name": "r²SCAN without spin–orbit coupling or phonons, as the bare bands' conductivity masses, averaged over each edge's carriers at 300 K", "program": "The DFT code and BoltzTraP2 26.3.1"}, "notes": ["A carrier's mass is the harmonic mean over directions.", "The distance to the next band is the least at one k-point, among the states within 0.1 eV of the edge.", "Values are capped at 50 mₑ. A heavier mass is only rough, and the interpolation's noise can make it far too light.", "In reality an actinide's 5f bands are much changed by spin–orbit coupling and by correlation, which are left out, so the figures for any edge that is made of them are only a rough guide.", "Coordinates of k are in the reciprocal axes of the conventional cell.", "The remaining notes are on the crystal's structure and ground state.", "The gap in r²SCAN is typically 20 to 30% too narrow, by our tests."], "caution": "Some of these results are doubtful; see the notes after them.", "structure": {"cell": {"a": 16.124, "b": 4.202, "c": 7.317, "beta": 114.66}, "sites": [["Th", "4e", 0, 0.1904, 0.25], ["B", "8f", 0.1413, 0.3104, 0.9924], ["B", "8f", 0.196, 0.1977, 0.7046], ["O", "8f", 0.0523, 0.237, 0.9873], ["O", "8f", 0.133, 0.1973, 0.798], ["O", "8f", 0.1572, 0.3504, 0.5109], ["O", "8f", 0.2161, 0.1444, 0.1676]], "relaxed_in": "r²SCAN", "starting_structure": "a calculated one from the Materials Project"}, "values": {"electron_mass_mₑ": 7.2, "electron_masses_by_direction_mₑ": {"along c": 4.3, "along b": 5.4, "normal to the bc plane": "over 50"}, "electron_density_of_states_mass_mₑ": 13, "effective_density_of_conduction_states_at_300_K_per_cm3": 1.2e+21, "conduction_bottom_at": "zone-boundary point k = (0.5, 0.5, −0.5)", "distance_to_the_next_conduction_band_eV": 0.0, "hole_mass_mₑ": 3.2, "hole_masses_by_direction_mₑ": {"at 19° from a": 1.6, "at 19° from the normal to the ab plane": 4.6, "along b": 11}, "hole_density_of_states_mass_mₑ": 4.9, "effective_density_of_valence_states_at_300_K_per_cm3": 2.7e+20, "valence_top_at": "zone-boundary point k = (1, 0, 0)", "distance_to_the_next_valence_band_eV": 0.07}, "ground_state": {"method": "r²SCAN", "program": "dft", "energy_above_hull_meV_per_atom": 0, "magnetic_order": "none"}, "notes_on_the_results": {"notes": ["Electrons, whose edge lies at the zone-boundary point k = (0.5, 0.5, −0.5): 4.29 mₑ along c, 5.43 along b and 770 normal to the bc plane, with a harmonic mean of 7.17. Their density-of-states mass, with all bands and valleys, is 13.3 mₑ. At the edge's own wavevector, the next band lies 0.01 eV higher. Among the states within 0.1 eV of the edge, that vertical distance falls to zero."], "on_the_method": {"known_error": "We have no test on bands as narrow as its electrons' and holes', whose masses depend strongly on the functional, and whose real carriers often hop as small polarons."}}, "run_times": {"this_property": ["r²SCAN single point with band energies, 5 runs (26 atoms, 48 k-points): from 10 s (bands at 72 k-points) to 32 s (bands at 240 k-points) on 16 vCPUs, summing to 98 s.", "r²SCAN single point with band energies (26 atoms, 48 k-points, bands at 1 k-point): 12 s on 4 vCPUs (AMD EPYC).", "BoltzTraP2, band interpolation and Boltzmann transport (26 atoms, 14 bands, 573 irreducible k-points): 10 s on 4 vCPUs (Intel Xeon).", "Together these used 28 vCPU-minutes."]}}